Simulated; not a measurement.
{"formula": "HoAu3Al7", "space_group": "R-3c", "property": "phonon-limited electrical resistivity", "method": {"name": "Harmonic phonons and their coupling to the electrons by linear response in r²SCAN, without spin–orbit coupling, and then the Boltzmann equation, whose result our own script scales to the converged plasma energy", "program": "our DFT code", "known_error": "In our tests it gave 0.35 to 1.6 times the measured resistivities of 37 compounds, and typically 0.85 times, but no crystal in those tests has 4f moments."}, "notes": ["The mesh of phonons stands for a supercell 12 Å wide. The electrons' smearing of 0.4 eV, with which the phonons were calculated, can hide a weak charge-density wave. For the sums over the Fermi surface, the phonons and their coupling were interpolated onto a much denser mesh.", "The resistivity that is given without an axis is the inverse of the conductivity's mean over directions, the mean free path is a mean too, and the plasma energy a root mean square.", "The wire is a square one along the best of three directions at right angles, whose walls scatter every electron diffusely. Wires in other directions may differ: in our two tests on cubic metals, they gave up to 7% more in NiAl, and about twice as much in ReO₃.", "The 4f moments of Ho, which would scatter the carriers too, are left out. Spin–orbit coupling is left out, which may matter with Au.", "In our tests on 20 superconductors, λ in r²SCAN was typically 1.5 times the value inferred from experiment.", "The remaining notes are on the crystal's structure and ground state.", "Ho is calculated as trivalent, with its 4f electrons held in the core, so their moment and levels are left out. Its PAW file is pslibrary's, regenerated with an added f projector that was set by agreement with VASP.", "The ground state's values with spin–orbit coupling are our DFT code's without it, plus the changes that VASP finds in r²SCAN, since our DFT code can't add it with our PAW files that hold 4f electrons in the core."], "caution": "Some of these results are doubtful; see the notes after them.", "values": {"resistivity_300K_microohm_cm": 18, "resistivity_by_axis_300K_microohm_cm": {"a": 14, "c": 41}, "resistivity_rise_300K_percent_per_K": 0.38, "resistivity_77K_microohm_cm": 2.5, "resistivity_of_8nm_wire_along_best_of_three_axes_300K_microohm_cm": 35, "current_weighted_mean_free_path_300K_nm": 16, "drude_lifetime_300K_fs": 21, "electronic_thermal_conductivity_by_wiedemann_franz_300K_W_per_m_K": 41, "plasma_energy_eV": 3.6, "plasma_energy_by_axis_eV": {"a": 4.1, "c": 2.4}, "root_mean_square_fermi_speed_1e6_m_per_s": 0.7, "states_of_both_spins_at_fermi_level_per_eV_per_atom": 0.18, "electron_phonon_coupling_lambda": 0.21, "transport_electron_phonon_coupling": 0.21, "phonon_energy_below_which_half_of_the_transport_coupling_lies_meV": 18, "phonon_energy_below_which_half_of_the_resistivity_at_77K_lies_meV": 11}, "structure": {"cell": {"a": 8.04, "c": 20.932}, "sites": [["Ho", "6b", 0, 0, 0], ["Au", "18e", 0.3255, 0, 0.25], ["Al", "6a", 0, 0, 0.25], ["Al", "36f", 0.01, 0.2052, 0.1371]], "relaxed_in": "r²SCAN", "starting_structure": "a measured one from the Crystallography Open Database"}, "ground_state": {"method": "r²SCAN", "program": "our DFT code", "energy_above_hull_meV_per_atom": 0, "magnetic_order_without_4f_moments": "none"}, "notes_on_the_results": {"notes": ["In μΩ cm, the resistivity is 1207 times the transport coupling, λ_tr, over the square of the plasma energy in eV, times 0.93 for how fully 300 K excites the phonons, and times 0.97 for the rest: the current favours the states that scatter least, and the bands change within kT of the Fermi level. The rise with temperature and the value at 77 K are by Ziman's formula, which at 77 K lay 10 to 80% above the full Boltzmann equation in our tests.", "The mean free path isn't scaled to the converged plasma energy, and its convergence with the mesh for the Fermi surface wasn't checked. With an eighth of the points on the mesh for the Fermi surface, the resistivity comes out within 1%, and the wire's differs by under 1%. The full mesh's density of states is within 3% of the converged one. The phonons' own mesh wasn't refined. At q = (0, 0, 1.5) and q = (0.5, 0, 0.5) in the reciprocal axes of the cell that is given, where a distortion would double the primitive cell, the phonons are merely interpolated, so an instability there could be missed."]}, "run_times": {"this_property": ["Our DFT code, r²SCAN single point (22 atoms, 3×3×3 k-mesh): 11 s on 4 vCPUs (Intel Xeon).", "Our DFT code, r²SCAN single point (22 atoms, 6×6×6 k-mesh): 5 s on 16 vCPUs (AMD EPYC).", "Our DFT code, r²SCAN relaxation (22 atoms, 100 k-points, 2 steps): 6 s on 16 vCPUs (AMD EPYC).", "Our DFT code, r²SCAN DFPT electron–phonon coupling with its ground state, Boltzmann resistivity and Eliashberg equations (22 atoms, 108 k-points, 4-point q-mesh, 2,048-point fine k- and q-mesh): 90 min on 60 vCPUs (Intel Xeon).", "Together these used 90 vCPU-hours."]}}